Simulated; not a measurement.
{"formula": "Nd2Co(SO4)2(TeO3)2", "space_group": "P-1", "property": "magnetic ordering temperature, exchange couplings and magnons", "method": {"name": "r²SCAN+U (U = 2.3 eV on Co) fit to collinear orders' energies, with a classical Monte Carlo", "program": "Our DFT code and UppASD 6.0.2", "known_error": "On oxides and fluorides with a U it was mostly too low, and came within a quarter of the measured ordering temperature for 7 of 9 in our first test but only 1 of 11 in a second, where it gave 0.1 to 2 times the measured one, and it was far too high for a ferromagnetic iodide."}, "notes": ["These values belong to the calculated collinear order, which may well not be the real one, and another order would have others.", "The couplings are from the energies of collinear orders, with the relaxed crystal held. 14 runs were made, in cells of up to 42 atoms. The k-meshes have 18 points.", "The model leaves out anisotropy, which can hold a collinear order against a small gain.", "The Curie–Weiss temperature is much rougher than an ordering temperature, and can have the wrong sign where couplings compete.", "A coupling's neighbours are the number of such pairs that an atom of its first site has, on average.", "With the same couplings, quantum spins S would have mean-field and Curie–Weiss temperatures (S + 1)/S times as large as these classical ones.", "With a U the couplings and magnons may still be too strong. Classical spins order too low, which can hide that in the temperature.", "The values leave out spin–orbit coupling.", "The remaining notes are on the crystal's structure and ground state.", "Nd is calculated as trivalent, with its 4f electrons held in the core, so their moment and levels are left out. Its PAW file is pslibrary's, regenerated with an added f projector that was set by agreement with VASP.", "VASP's runs for spin–orbit coupling didn't start from the ground state's filling of the orbitals, and with a U they may have ended in others.", "In our tests on oxides, the gap in r²SCAN with a U missed measured ones by 0.5 eV on average, and was about as often too wide as too narrow.", "The ground state's values with spin–orbit coupling are our DFT code's without it, plus the changes that VASP finds in r²SCAN+U, since our DFT code can't add it with our PAW files that hold 4f electrons in the core.", "r²SCAN+U can choose the wrong magnetic order, or give one to a crystal that really has none."], "caution": "Some of these results are doubtful; see the notes after them.", "structure": {"cell": {"a": 5.381, "b": 7.978, "c": 8.253, "alpha": 64.88, "beta": 72.52, "gamma": 86.88}, "sites": [["Nd", "2i", 0.092, 0.2499, 0.518], ["Co", "1a", 0, 0, 0], ["Te", "2i", 0.4777, 0.7347, 0.1542], ["S", "2i", 0.2162, 0.7519, 0.7537], ["O", "2i", 0.0662, 0.5959, 0.7656], ["O", "2i", 0.1183, 0.7806, 0.9257], ["O", "2i", 0.179, 0.919, 0.5883], ["O", "2i", 0.2519, 0.9241, 0.1616], ["O", "2i", 0.2554, 0.5694, 0.3897], ["O", "2i", 0.2824, 0.1891, 0.7606], ["O", "2i", 0.4958, 0.7206, 0.7201]], "relaxed_in": "r²SCAN+U (U = 2.3 eV on Co)", "starting_structure": "a calculated one from the Materials Project"}, "values": {"curie_temperature_without_4f_moments_K": null, "mean_field_temperature_without_4f_moments_K": null, "curie_weiss_temperature_without_4f_moments_K": -3.2, "model_keeps_the_order": false, "magnon_bandwidth_meV": null, "mean_spins_with_what_they_induce_μB": {"Co": 3.0}, "chief_couplings": [{"pair": "Co–Co", "distance_Å": 5.38, "neighbours": 2, "J_meV": -0.41}, {"pair": "Co–Co", "distance_Å": 7.98, "neighbours": 2, "J_meV": 0.0}, {"pair": "Co–Co", "distance_Å": 8.25, "neighbours": 2, "J_meV": 0.0}, {"pair": "Co–Co", "distance_Å": 8.39, "neighbours": 2, "J_meV": 0.0}, {"pair": "Co–Co", "distance_Å": 8.71, "neighbours": 2, "J_meV": 0.0}, {"pair": "Co–Co", "distance_Å": 9.1, "neighbours": 2, "J_meV": 0.0}, {"pair": "Co–Co", "distance_Å": 9.38, "neighbours": 2, "J_meV": 0.0}]}, "ground_state": {"method": "r²SCAN+U", "program": "our DFT code", "energy_above_hull_meV_per_atom": 0, "magnetic_order_without_4f_moments": "ferromagnetic", "kind_of_order_is_decided_in_this_method": false}, "notes_on_the_results": {"notes": ["They are fitted to E = −Σ J e·e over pairs of unit vectors, so a positive J favours parallel spins. There are 7 couplings, out to 9.4 Å, which take in those of longer bonds. They have as many terms as there are energies, so nothing tests the fit. The 4f spins of Nd are left out, since those electrons are held in the core. So these results are for the other spins alone. In the real crystal the 4f spins couple to those, which can change the order, its temperature and its magnons, most where the other spins' own couplings are weak. One of the orders lies 0.83 meV per spin below the calculated order.", "All of one atom's couplings add up to: Co −0.83 meV.", "Cooled in UppASD, the model ends in a spiral or canted state, 0.83 meV per spin below this order. In that state the Co–Co pairs at 5.38 Å that are parallel in this order have a mean cosine of −1.00, and the Co–Co pairs at 8.25 Å that are parallel in this order have a mean cosine of −0.98.", "In a classical Monte Carlo (UppASD) the cooled state orders at 0.21 K, against 3.2 K in mean field. Since that state isn't the collinear order that was calculated, neither of its temperatures is given as a value. Its couplings of over a twentieth of the strongest join the spins only into chains. The Monte Carlo's figure then rests on what little holds the order together, and on the shape of the sample that was simulated, so it isn't given as a value. Whether and where the real crystal orders would also depend on quantum fluctuations and on the anisotropy, which is left out.", "The remaining notes are on the crystal's structure and ground state.", "The magnetic order is undecided, since the lowest states are too close to rank with confidence.", "The gap depends on the order: in r²SCAN+U and on the same k-points, another state, with opposed spins and no net moment, has a gap that is 0.10 eV wider."]}, "run_times": {"this_property": ["Our DFT code, r²SCAN+U single point, 14 runs (42 atoms, 18 k-points, spin-polarised): 18 to 33 s each on 16 vCPUs (AMD EPYC), summing to 5.4 min.", "UppASD, classical Heisenberg Monte Carlo temperature scan with the model's ground state (1 spin and 7 couplings per cell, supercells of some thousands of spins): 19 s on 16 vCPUs (Intel Xeon).", "Together these used 92 vCPU-minutes."]}}